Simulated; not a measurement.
{"formula": "KNi4(PO4)3", "space_group": "Pnnm", "property": "band gap", "method": {"name": "HSE06, without phonons or spin–orbit coupling", "program": "dft", "known_error": "In our tests on 44 magnetic insulators of 3d metals, HSE06 missed the measured gap, mostly an edge of absorption, by 0.7 eV on average, and was usually too wide."}, "notes": ["The least direct gap is taken within one spin.", "Excitations within a partly filled d shell can absorb light far below this gap.", "The remaining notes are on the crystal's structure and ground state.", "r²SCAN+U can choose the wrong magnetic order, or give one to a crystal that really has none."], "values": {"band_gap_eV": 4.51, "gap_type": "between opposite spins", "valence_top_at": "Γ", "conduction_bottom_at": "Γ", "least_direct_gap_eV": 4.77, "least_direct_gap_at": "Γ", "sizes_of_the_largest_moments_within_atomic_spheres_μB": {"Ni": 1.72}}, "structure": {"cell": {"a": 9.496, "b": 16.249, "c": 6.147}, "sites": [["K", "4g", 0.2009, 0.0331, 0], ["Ni", "4g", 0.0342, 0.5923, 0], ["Ni", "4g", 0.4892, 0.6426, 0], ["Ni", "8h", 0.2485, 0.796, 0.2495], ["P", "4g", 0.0468, 0.2206, 0], ["P", "4g", 0.2946, 0.4636, 0], ["P", "4g", 0.4598, 0.1625, 0], ["O", "4g", 0.1091, 0.3109, 0], ["O", "4g", 0.1147, 0.7741, 0], ["O", "4g", 0.1348, 0.4797, 0], ["O", "4g", 0.3657, 0.546, 0], ["O", "4g", 0.3781, 0.8259, 0], ["O", "4g", 0.3877, 0.2521, 0], ["O", "8h", 0.0886, 0.6172, 0.2988], ["O", "8h", 0.1069, 0.1829, 0.2088], ["O", "8h", 0.159, 0.9097, 0.3015]], "relaxed_in": "r²SCAN+U (U = 2.4 eV on Ni)", "starting_structure": "a calculated one from the Materials Project"}, "ground_state": {"method": "r²SCAN+U", "program": "dft", "energy_above_hull_meV_per_atom": 6, "band_gap_eV": 3.38, "magnetic_order": "ferrimagnetic"}, "notes_on_the_results": {"notes": ["The valence top is in the majority spin, and the conduction bottom in the other."]}, "run_times": {"this_property": ["HSE06 single point with band energies (80 atoms, 6 k-points, bands at 1 k-point, spin-polarised): 2.0 min on 32 vCPUs (Intel Xeon)."]}}